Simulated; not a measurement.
{"series": "decomposition of an adsorbed fragment, as the crystal changes (reaction: Ge₂H₅* → GeH₂* + GeH₃*; face: (001)-2×1; cover of the other sites: none; other atom's group: H; strain: that of growth on Si; at the two atoms of one dimer (Si–Ge₂H₅ and Si–H))", "what_changes": "the crystal", "about": "These values are gathered from the members' own records, and the series may have further members that aren't given here. A pair of members is compared in the methods that have both. The methods disagree on it if two put it in opposite orders, each by more than any stated margin, and it's otherwise too close to tell if one is within that margin. Signs are counted likewise. A percentage is null where the mean size is within the margin. Agreement between methods doesn't show that they're right.", "quantities": [{"quantity": "the reaction energy, in eV", "methods_and_checks": ["Plane-wave PAW DFT on slabs in the DFT code, with no zero-point terms. A learned potential proposed the structures, r²SCAN+rVV10 converged them, and any other method is a single point on those. This sort of step missed our check against measurements. Against a barrier that we estimated from the measured lifetime of SiH₃ on Si(001) and an assumed prefactor, with zero-point terms added and the lowest of our mechanisms, r²SCAN+rVV10 was 0.34 eV too low (36% of its size). On the same structures the error was 0.34 eV (37%) in HSE06-D3(BJ), 0.53 eV (56%) in rev-vdW-DF2, 0.40 eV (43%) in RPBE. RPBE has no dispersion term, so can put a state that dispersion binds, as it does a large adsorbed molecule, far too high. The methods' agreement is therefore also counted without it."], "members": [{"member": "Si", "note": "Its own record lists a doubt.", "r²SCAN+rVV10": -0.78, "HSE06-D3(BJ)": -0.74, "rev-vdW-DF2": -0.69, "RPBE": -0.77}, {"member": "Si₀.₅Ge₀.₅", "note": "Its own record lists a doubt. In one of its states a bare dimer is flat, and the methods disagree on what that costs.", "r²SCAN+rVV10": -0.68, "HSE06-D3(BJ)": -0.7, "rev-vdW-DF2": -0.54, "RPBE": -0.53}], "agreement": {"margin": 0.03, "all methods but RPBE": {"on_each_member's_sign": {"agree": 2, "disagree": 0}, "on_each_pair's_order": {"agree": 1, "disagree": 0}}, "all methods": {"on_each_member's_sign": {"agree": 2, "disagree": 0}, "on_each_pair's_order": {"agree": 1, "disagree": 0}}, "HSE06-D3(BJ) against r²SCAN+rVV10": {"on_each_member's_sign": {"agree": 2, "disagree": 0}, "on_each_pair's_order": {"agree": 1, "disagree": 0}, "mean_difference": 0.01, "mean_absolute_difference_as_percent_of_the_mean_size": 4.1, "mean_absolute_difference_in_changes_between_members_as_percent_of_their_mean_size": 60.0}, "rev-vdW-DF2 against r²SCAN+rVV10": {"on_each_member's_sign": {"agree": 2, "disagree": 0}, "on_each_pair's_order": {"agree": 1, "disagree": 0}, "mean_difference": 0.115, "mean_absolute_difference_as_percent_of_the_mean_size": 15.8, "mean_absolute_difference_in_changes_between_members_as_percent_of_their_mean_size": 50.0}, "RPBE against r²SCAN+rVV10": {"on_each_member's_sign": {"agree": 2, "disagree": 0}, "on_each_pair's_order": {"agree": 1, "disagree": 0}, "mean_difference": 0.08, "mean_absolute_difference_as_percent_of_the_mean_size": 11.0, "mean_absolute_difference_in_changes_between_members_as_percent_of_their_mean_size": 140.0}}}]}